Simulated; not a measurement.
{"formula": "FePd12Ga3", "space_group": "P4/mmm", "property": "magnetic ground state among collinear orders", "method": {"name": "r²SCAN", "program": "dft", "known_error": "On metals of V to Ni other than oxides and halides in our tests, it told rightly whether a magnet has a net moment or is an antiferromagnet in 82 of 96, made strong magnets' net moments 14% too large on average, and gave moments to 13 of 22 that have no magnetic order. Its competing phases and elements may have used any of our builds. Put on one zero, their energies agreed within 0.13 meV per atom in nine of ten, but about one magnetic run in fifty ended in another state."}, "notes": ["The moments are spins alone, and a site's is that within a sphere whose radius is about 0.4 of its atom's shortest bond.", "A label such as Pd1 counts that element's sites, in the structure's order.", "r²SCAN puts the magnetic metals Cr, Fe and Co too low in energy beside many of their compounds, so one that has been made can seem unstable, most of all where that element is among its competing phases.", "Plain r²SCAN's moments in the antiferromagnetic metals that we tested were about right where the measured ones are large, but 1 to 2 μB too high where those are about 2 μB or less. Plain r²SCAN also gives moments, small or large, to many metals that have no magnetic order."], "caution": "Some of these results are doubtful; see the notes after them.", "values": {"magnetic_order": "antiferromagnetic", "kind_of_order_is_decided_in_this_method": true, "net_moment_μB_per_formula_unit": 0.0, "site_moments_μB": {"Fe": [3.56, -3.56], "Pd1": [0.29, -0.29], "Pd3": [0.07, -0.07], "Pd4": [0.22, -0.22]}, "list_of_orders": [{"order": "the ground state's order (spins opposed in none of the Fe–Fe pairs at 3.90 Å and all at 15.38 Å)", "energy_meV_per_magnetic_atom": -2.8}, {"order": "parallel spins", "energy_meV_per_magnetic_atom": 0}, {"order": "spins opposed in 1/4 of the Fe–Fe pairs at 3.90 Å and none at 15.38 Å", "energy_meV_per_magnetic_atom": 37}, {"order": "spins opposed in half of the Fe–Fe pairs at 3.90 Å and all at 15.38 Å", "energy_meV_per_magnetic_atom": 45}, {"order": "spins opposed in all of the Fe–Fe pairs at 3.90 Å and all at 15.38 Å", "energy_meV_per_magnetic_atom": 71}]}, "structure": {"cell": {"a": 3.896, "c": 15.38}, "sites": [["Fe", "1a", 0, 0, 0], ["Pd", "1c", 0.5, 0.5, 0], ["Pd", "1d", 0.5, 0.5, 0.5], ["Pd", "2h", 0.5, 0.5, 0.2481], ["Pd", "4i", 0, 0.5, 0.1226], ["Pd", "4i", 0, 0.5, 0.374], ["Ga", "1b", 0, 0, 0.5], ["Ga", "2g", 0, 0, 0.2513]], "relaxed_in": "r²SCAN", "starting_structure": "a calculated one from the Alexandria database"}, "ground_state": {"method": "r²SCAN", "program": "dft", "energy_above_hull_meV_per_atom": 49}, "notes_on_the_results": {"notes": ["By their coarse meshes of k-points, the list's energies can be several meV off.", "Spins are parallel out to 14.05 Å, and opposed in all of the Fe–Fe pairs at 15.38 Å and in none at 15.59 Å. The spins form alternating (001) layers, 15.4 Å apart.", "This is the lowest state found from eight collinear starts. The list's distances and energies, per Fe, are from rougher runs with fewer k-points, on the structure relaxed from parallel spins. With the full k-points, and relaxed only where that promised a gain, this state lies 4.1 meV per Fe below parallel spins. Relaxing this order promised next to no gain, so its structure is the one to which the parallel start relaxed. The list leaves out further states, from +46 up."]}}